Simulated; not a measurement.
{"formula": "La3Mg2Ni4", "space_group": "C2/m", "property": "optical response and colour of a metal", "method": {"name": "r²SCAN", "program": "dft", "known_error": "In our tests on 21 metals, its reflectance near 633 nm missed the measured one by 4 percentage points in the median, but by 19 to 28 in copper, TiN and AuAl₂, and in an earlier test by 38 in VN."}, "notes": ["The spectrum is that of independent particles, without local fields or spin–orbit coupling. The free electrons' damping isn't calculated, but taken as 0.1 eV. The transitions between bands are smeared by 0.1 eV, and their lifetimes, which would smooth peaks and dips, are left out.", "A reflectance is a flat surface's at normal incidence, and the colour is that of its mirror reflection in daylight. They and ε are means over polarisations. The film is free-standing and has that mean ε, and the sunlight is AM1.5G. The sphere is far smaller than the wavelength, and a value for a range is a mean over photon energy.", "r²SCAN misplaces the f levels of La, so the transitions from or to them are unreliable.", "The lowest plasmon is taken as the first energy at which ε₁ rises through zero with an ε₂ under 2, or under 5 if that zero is sharp. The strongest peak of energy loss can lie far higher. Over 8 eV ε₁ often grazes zero, so the plasmon can be many eV wide, and another zero could have counted. Its energy hasn't been tested against measurement."], "structure": {"cell": {"a": 10.209, "b": 4.101, "c": 9.189, "beta": 96.1}, "sites": [["La", "2a", 0, 0, 0], ["La", "4i", 0.3736, 0, 0.6208], ["Mg", "4i", 0.3243, 0, 0.2136], ["Ni", "4i", 0.0761, 0, 0.6145], ["Ni", "4i", 0.2823, 0, 0.9314]], "relaxed_in": "r²SCAN", "starting_structure": "a calculated one from the Alexandria database"}, "values": {"unscreened_plasma_energy_of_free_electrons_eV": 2.48, "least_unscreened_plasma_energy_over_polarisations_eV": 1.91, "polarisation_of_plasmon_and_onset": "in the direction in which the crystal conducts best", "lowest_plasmon_eV": 11.47, "interband_onset_eV": null, "reflectance_percent": {"450 nm": 55, "550 nm": 56, "633 nm": 58, "650 nm": 58}, "permittivity_at_633_nm": {"ε1": -3.7, "ε2": 19}, "interband_ε2": {"0.5 eV": 70, "0.75 eV": 55, "1 eV": 42, "1.25 eV": 34, "1.5 eV": 27, "2 eV": 19, "3 eV": 14, "5 eV": 4.5}, "plasmonic_quality_−ε1/ε2_at_633_nm": 0.19, "colour_CIELAB": {"L*": 79, "a*": 1, "b*": 1, "C*": 1}, "sunlight_absorbed_by_an_opaque_piece_percent": 39, "daylight_through_a_10_nm_film_percent": 24, "width_of_hyperbolic_range_eV": 0.0, "absorption_of_a_small_sphere_in_water_um2_per_um3": {"400 to 700 nm": 16, "700 to 1350 nm": 4.7}, "mean_interband_ε2_from_800_to_2500_nm": 44}, "ground_state": {"method": "r²SCAN", "program": "dft", "energy_above_hull_meV_per_atom": 52, "magnetic_order": "none"}, "notes_on_the_results": {"notes": ["The free electrons' plasma energy is 2.48 eV (2.8 along b, 2.6 nearly perpendicular to the ab plane and 1.9 at 7° from a). The plasmon is given for light polarised in the direction in which the crystal conducts best. With the transitions between bands, the lowest plasmon lies at 11.47 eV, where that polarisation's ε₁ rises through zero and ε₂, with the free electrons' part, is 0.84.", "For light polarised in the direction in which the crystal conducts best, the ε₂ of the transitions between bands is already over 1 at 0.3 eV, the lowest energy that is looked at, so no onset is given. A clear window, in which it stays under 1 just above the plasmon, is looked for only where the plasmon lies under 5 eV.", "At 633 nm, by axis, ε is −7.5 + 19i along b, −6.4 + 19i at 39° from c and 2.9 + 21i at 33° from a. Depending on the polarisation, the reflectance runs from 55 to 62%, a contrast of 7 points.", "The absorption of a small sphere of it in water has no strong, clear peak between 0.5 and 5 eV, but rises to 121 μm² per μm³ by 5 eV. The sphere's plasmon needs ε₁ near −3.5 and a small ε₂.", "From 0.3 eV, the lowest energy that is looked at, to 2.50 eV, ε₁ is negative for one polarisation and positive for another. But to count as hyperbolic it has to be larger in size than ε₂ in both, and no such range is 0.05 eV wide. Within that stretch it comes nearest at 0.96 eV, where ε is −15 + 44i nearly perpendicular to the ab plane and 13 + 37i at 9° from a."]}, "run_times": {"this_property": ["r²SCAN single point with independent-particle optics (9 atoms, 384 k-points, 192-point k-mesh for the optics, 175 bands, k·p interpolation between the k-points): 71 s on 16 vCPUs (AMD EPYC)."]}}